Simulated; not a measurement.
{"formula": "CsPuO2(CO3)", "space_group": "P6_3/mmc", "property": "relaxed structure and formation energy", "method": {"name": "r²SCAN+U (U = 1 eV on Pu)", "program": "dft", "known_error": "On 18 oxides and halides of Np and Pu in our tests, each left out of the fit of its elements' energies, it missed measured formation enthalpies by 0.04 eV per atom on average, but, partly against estimated enthalpies, it put some halides 0.05 to 0.27 too low."}, "notes": ["A learned potential took the relaxation's first steps, and DFT finished it. No distortion of lower symmetry was looked for, except any that an order of spins or orbitals brings, so the crystal may be unstable against one.", "The values with spin–orbit coupling rest on a further run, with no atom moved and the spins started along c. All the others leave it out.", "The hull is built from a list of measured and predicted phases of these elements, in the same method. Most of those were relaxed by a learned potential and then loosely by DFT, which in a few left the potential's cell as it was.", "The energies of the metals with a U, and of O₂, F₂ and Cl₂, each have a shift that is fitted to measured formation enthalpies.", "The density takes Pu's mass number as 244.", "A label such as O1 counts that element's sites, in the structure's order.", "The formation energy is relative to bcc Cs, Pu's fitted energy, graphite and O₂'s fitted energy.", "The moments on plutonium are the spins alone, without the orbital moment, which opposes the spin and is usually as large or larger. The real moments on plutonium, and their order, may be quite different, or they may vanish.", "Plutonium has no stable isotope, so this crystal is radioactive.", "Its gap is called direct or indirect in the zone of the magnetic cell, which is twice as large as the crystal's primitive cell and folds its bands.", "The formation energy isn't corrected for spin–orbit coupling.", "In our tests on NpO₂ and PuO₂, the gap in r²SCAN+U was 0.9 to 1.4 eV too narrow (against the measured gaps in McCleskey et al., J. Appl. Phys. 113, 013515, 2013).", "With spin–orbit coupling a gap in r²SCAN+U is usually too narrow, so it needn't be nearer the real one than the gap without.", "r²SCAN+U can choose the wrong magnetic order, or give one to a crystal that really has none."], "caution": "Some of these results are doubtful; see the notes after them.", "structure": {"cell": {"a": 5.12, "c": 11.977}, "sites": [["Cs", "2a", 0, 0, 0], ["Pu", "2c", "1/3", "2/3", 0.25], ["C", "2d", "1/3", "2/3", 0.75], ["O", "4f", "1/3", "2/3", 0.0995], ["O", "6h", 0.8115, 0.623, 0.25]], "relaxed_in": "r²SCAN+U (U = 1 eV on Pu)", "before_relaxation": {"source": "a calculated one, made by putting other elements into a structure from the Materials Project or the Crystallography Open Database and relaxing it with the learned potential PET-OMat", "space_group": "P6_3/mmc", "cell": {"a": 5.179, "c": 12.17}, "sites": [["Cs", "2a", 0, 0, 0], ["Pu", "2c", "1/3", "2/3", 0.25], ["C", "2d", "1/3", "2/3", 0.75], ["O", "4f", "1/3", "2/3", 0.0989], ["O", "6h", 0.8113, 0.6226, 0.25]]}}, "values": {"formation_energy_eV_per_atom": -2.503, "energy_above_hull_meV_per_atom": 0, "band_gap_eV": 2.89, "gap_is_direct": false, "least_direct_gap_eV": 2.92, "density_g_per_cm3": 5.73, "volume_Å3_per_atom": 17.0, "magnetic_order": "antiferromagnetic", "kind_of_order_is_decided_in_this_method": true, "net_moment_μB_per_formula_unit": 0.0, "band_gap_with_spin_orbit_eV": 2.45, "dimensions_of_bonding": 3, "is_polar": false, "nearest_neighbours_Å": {"C–O": 1.28, "Pu–O": 1.8, "Cs–O": 3.19}, "neighbours": {"Cs": "12 O (6 at 3.19 and 6 at 3.43 Å) [distorted CsO₁₂ icosahedron]", "Pu": "8 O (2 at 1.80 and 6 at 2.57 Å, the nearest two 180° apart) [distorted PuO₈ hexagonal bipyramid]", "C": "3 O at 1.28 Å", "O1": "1 Pu at 1.80 Å and 3 Cs at 3.19 Å", "O2": "1 C at 1.28 Å, 2 Pu at 2.57 Å and 2 Cs at 3.43 Å"}, "lowest_mixture_of_other_formulas": [{"formula": "Cs4PuO2(CO3)3", "space_group": "C2/c", "share_of_atoms": 0.594, "formation_energy_eV_per_atom": -2.144, "structure_is_by_analogy": true}, {"formula": "PuO2(CO3)", "space_group": "Imm2", "share_of_atoms": 0.219, "formation_energy_eV_per_atom": -2.234, "structure_is_from": "OQMD"}, {"formula": "PuO2", "space_group": "Fm-3m", "share_of_atoms": 0.188, "formation_energy_eV_per_atom": -3.613, "structure_is_from": "the Materials Project"}], "energy_above_that_mixture_meV_per_atom": -64}, "notes_on_the_results": {"notes": ["The lowest orders that were compared lie within 1 meV per magnetic atom of each other, so in this method the crystal would order only below about 10 K, if at all, unless other pairs of spins couple more strongly.", "Through its 8 O, Pu shares edges with 3 C, and corners with 6 Pu. Through its 3 O, C shares edges with 3 Pu. That count leaves out Cs.", "Another structure of this formula, one built by analogy with a form of NaNpCO₅, in space group Pmn2_1, lies 46 meV per atom above the crystal.", "Occupations of the f shells' natural orbitals, out of 1 for each spin, with U = 1 eV on Pu: Pu, majority 0.99 × 3, 0.64, 0.26 × 2, 0.06 and minority 0.49, 0.18 × 2, 0.06, 0.01 × 3. These 5f orbitals are found without spin–orbit coupling, which would mix them, so the real states are combinations of them.", "The electrons with a U may settle in several states, and this is the lowest that a search found in this cell."]}, "run_times": {"relaxation_and_ground_state": ["The learned potential PET-OMat, first guess at the structure, which DFT may not use (16 atoms): 7 s on 4 vCPUs (Intel Xeon).", "r²SCAN+U single point, 9 runs: from 25 s (16 atoms, 50 k-points, spin-polarised, light settings) to 48 s (16 atoms, 50 k-points, spin-polarised) on 4 vCPUs (Intel Xeon), summing to 5.3 min.", "r²SCAN+U single point, 6 runs (spin-polarised): from 19 s (16 atoms, 50 k-points) to 70 s (32 atoms, 128 k-points) on 16 vCPUs (Intel Xeon), summing to 3.1 min.", "r²SCAN+U search for the lowest filling of the orbitals, 2 runs (spin-polarised, light settings): 26 s (32 atoms, 6 k-points) and 30 s (16 atoms, 18 k-points) on 4 vCPUs (Intel Xeon).", "r²SCAN+U relaxation (16 atoms, 50 k-points, spin-polarised, 6 steps): 88 s on 16 vCPUs (Intel Xeon).", "r²SCAN+U single point with band energies, 4 runs (32 atoms, spin-polarised): from 34 s (12 k-points, bands at 9 k-points) to 1.7 min (128 k-points, bands at 42 k-points) on 16 vCPUs (Intel Xeon), summing to 4.4 min.", "r²SCAN+U+SOC single point with band energies, 2 runs (32 atoms, 12 k-points): 8.4 min (bands at 9 k-points) and 93 min (with a search for the band edges over many further k-points) on 16 vCPUs (Intel Xeon).", "Together these used 30 vCPU-hours."]}}